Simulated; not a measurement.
{"formula": "CsAg2IBr2", "space_group": "P2_1/m", "property": "relaxed structure and formation energy", "method": {"name": "r²SCAN+rVV10", "program": "dft"}, "notes": ["A learned potential took the relaxation's first steps, and DFT finished it. No distortion of lower symmetry was looked for, except any that an order of spins or orbitals brings, so the crystal may be unstable against one.", "The values with spin–orbit coupling rest on a further run, with no atom moved. All the others leave it out.", "The hull is built from a list of measured and predicted phases of these elements, in the same method. Most of those were relaxed by a learned potential and then loosely by DFT, which in a few left the potential's cell as it was.", "In our tests the cohesive energies of 22 transition metals missed by 0.4 eV per atom on average, and a compound carries its elements' errors in proportion.", "A label such as Br1 counts that element's sites, in the structure's order.", "The formation energy is relative to bcc Cs, fcc Ag, solid I₂ and solid Br₂.", "Our list of phases has no other structure of this formula, so none was compared.", "r²SCAN+rVV10 puts Cu's and Ag's filled d levels too high, so such a compound's gap is typically 1 to 2 eV too narrow, and can close.", "With spin–orbit coupling a gap in r²SCAN+rVV10 is usually too narrow, so it needn't be nearer the real one than the gap without."], "values": {"formation_energy_eV_per_atom": -0.925, "energy_above_hull_meV_per_atom": 0, "cohesive_energy_eV_per_atom": 2.85, "band_gap_eV": 2.42, "gap_is_direct": true, "least_direct_gap_eV": 2.42, "density_g_per_cm3": 5.25, "volume_Å3_per_atom": 33.47, "magnetic_order": "none", "formation_energy_with_spin_orbit_eV_per_atom": -0.919, "band_gap_with_spin_orbit_eV": 2.3, "least_direct_gap_with_spin_orbit_eV": 2.3, "dimensions_of_bonding": 3, "is_polar": false, "nearest_neighbours_Å": {"Ag–Br": 2.68, "Ag–I": 2.88, "Cs–Br": 3.61}, "neighbours": {"Cs": "6 Br (3 at 3.61, 1 at 3.62 and 2 at 3.74 Å) and 3 I (2 at 4.06 and 1 at 4.25 Å)", "Ag": "2 Br at 2.68 and 2.72 Å, 2 I at 2.88 and 2.95 Å and 3 Ag (1 at 2.89, 1 at 2.99 and 1 at 3.00 Å) [AgBr₂I₂ tetrahedron, angles 95 to 121°]", "I": "4 Ag (2 at 2.88 and 2 at 2.95 Å) and 3 Cs (2 at 4.06 and 1 at 4.25 Å)", "Br1": "2 Ag at 2.72 Å (67° apart) and 3 Cs (2 at 3.61 and 1 at 3.62 Å)", "Br2": "2 Ag at 2.68 Å (68° apart) and 3 Cs (1 at 3.61 and 2 at 3.74 Å)"}, "lowest_mixture_of_other_formulas": [{"formula": "CsAgBr2", "space_group": "Cmcm", "share_of_atoms": 0.667, "formation_energy_eV_per_atom": -1.254, "structure_is_from": "the Materials Project"}, {"formula": "AgI", "space_group": "P6_3mc", "share_of_atoms": 0.333, "formation_energy_eV_per_atom": -0.269, "structure_is_from": "the Materials Project"}], "energy_above_that_mixture_meV_per_atom": 0}, "structure": {"cell": {"a": 8.17, "b": 5.982, "c": 8.655, "beta": 108.31}, "sites": [["Cs", "2e", 0.1594, 0.25, 0.3352], ["Ag", "4f", 0.3934, 0.0005, 0.8315], ["I", "2e", 0.7108, 0.25, 0.9206], ["Br", "2e", 0.1002, 0.25, 0.7325], ["Br", "2e", 0.6228, 0.25, 0.43]], "relaxed_in": "r²SCAN+rVV10", "before_relaxation": {"source": "a calculated one, made by putting other elements into a structure from the Materials Project or the Crystallography Open Database and relaxing it with the learned potential PET-OMat", "space_group": "P2_1/m", "cell": {"a": 8.457, "b": 6.164, "c": 9.623, "beta": 109.91}, "sites": [["Cs", "2e", 0.1808, 0.25, 0.3819], ["Ag", "4f", 0.378, 0.0019, 0.8454], ["I", "2e", 0.6896, 0.25, 0.9231], ["Br", "2e", 0.0923, 0.25, 0.7329], ["Br", "2e", 0.6206, 0.25, 0.3898]]}}, "notes_on_the_results": {"notes": ["Through its 2 I and 2 Br, Ag shares edges with 3 Ag, and corners with 2 Ag (Ag–I–Ag 91°). That count leaves out Cs.", "No moments survive from a start with parallel spins.", "The band gap is direct, at Γ."], "on_the_method": {"known_error": "On compounds with a large volume per atom in our tests, it missed measured formation enthalpies by 0.06 eV per atom and volumes by 1.7% on average. Its competing phases and elements may have used any of our builds. Put on one zero, their energies agreed within 0.13 meV per atom in nine of ten, but about one magnetic run in fifty ended in another state."}}, "run_times": {"relaxation_and_ground_state": ["r²SCAN+rVV10 single point, 2 runs (12 atoms): 18 s (18 k-points) and 26 s (24 k-points, spin-polarised) on 4 vCPUs (Intel Xeon).", "r²SCAN+rVV10 single point (12 atoms, 96 k-points): 17 s on 16 vCPUs (Intel Xeon).", "r²SCAN+rVV10 relaxation, 2 runs (12 atoms, 24 k-points): 4 s (2 steps) and 7 s (8 steps) on 16 vCPUs (AMD EPYC).", "r²SCAN+rVV10 single point with band energies (12 atoms, 24 k-points, bands at 70 k-points): 6 s on 16 vCPUs (AMD EPYC).", "r²SCAN+rVV10 single point with band energies (12 atoms, 24 k-points, bands at 10 k-points): 26 s on 4 vCPUs (Intel Xeon).", "r²SCAN+rVV10+SOC single point with band energies, 2 runs (12 atoms, 18 k-points): 14 s (with a search for the band edges over many further k-points) and 23 s (bands at 12 k-points) on 16 vCPUs (Intel Xeon).", "Together these used 24 vCPU-minutes."]}}